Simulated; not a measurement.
{"formula": "Ga2O3", "space_group": "C2/m", "property": "phonon spectrum", "method": {"name": "harmonic phonons by finite displacements in r²SCAN", "program": "The DFT code for the forces and phonopy 4.13 for the interpolation, with our own scripts for the force constants and sums", "known_error": "In our tests of r²SCAN on insulators without moments, the highest optical frequency at Γ, without any longitudinal shift, was typically 1.3% from the measured one (91 crystals) and the entropy at 298 K 1.2% (62), with nine in ten within about 6 and 4%, but one soft polar mode was 30% too low."}, "notes": ["The force constants are from frozen waves at 12 distinct wavevectors, on a superlattice that is at least 11 Å across.", "The LO–TO splitting is from Born charges and ε∞ found by perturbation theory with r²SCAN.", "The optical frequencies at Γ are without the shift of the longitudinal modes.", "The sums over the modes are given whether or not the crystal survives to each temperature, and leave out anharmonicity and thermal expansion.", "An instability between the calculated wavevectors could be missed, as could a weak one to a uniform strain.", "The Debye temperature is that of a Debye spectrum with the same mean frequency, and can lie far from the usual one, which rests on the sound waves.", "The dispersion's lines are in the reciprocal axes of the conventional cell, and run from Γ up to the wave that doubles the primitive cell. A point with * is interpolated, which is least sure for the lowest branches, and can make a real mode imaginary. At ζ = 0 the longitudinal modes have their shift for that direction.", "Wavevectors q are in the reciprocal axes of the conventional cell.", "The remaining notes are on the crystal's structure and ground state.", "The gap in r²SCAN is typically 20 to 30% too narrow, by our tests."], "structure": {"cell": {"a": 12.257, "b": 3.039, "c": 5.808, "beta": 103.8}, "sites": [["Ga", "4i", 0.0905, 0, 0.2948], ["Ga", "4i", 0.3413, 0, 0.1855], ["O", "4i", 0.1642, 0, 0.6091], ["O", "4i", 0.1733, 0, 0.0635], ["O", "4i", 0.4963, 0, 0.7562]], "relaxed_in": "r²SCAN", "starting_structure": "a measured one from the Crystallography Open Database"}, "values": {"has_imaginary_modes": false, "highest_frequency_cm-1": 803, "optical_frequencies_at_gamma_cm-1": [111, 114, 145, 154, 169, 200, 209, 260, 279, 297, 319, 346, 352, 357, 409, 428, 449, 470, 474, 567, 623, 649, 654, 659, 686, 740, 761], "highest_longitudinal_frequency_at_gamma_cm-1": 790, "frequencies_at_zone_boundary_cm-1": {"q = (1, 0, 1/2)": [69, 86, 114, 138, 141, 141, 151, 194, 212, 243, 263, 290, 298, 302, 321, 355, 371, 393, 437, 459, 462, 482, 602, 625, 654, 654, 716, 717, 739, 791], "q = (0, 0, 1/2)": [77, 79, 93, 126, 130, 158, 169, 187, 193, 224, 279, 295, 299, 323, 333, 350, 357, 408, 451, 456, 466, 478, 615, 643, 654, 654, 691, 710, 734, 803], "q = (1, 0, 0)": [81, 90, 110, 115, 117, 143, 161, 174, 206, 211, 238, 249, 296, 330, 347, 352, 361, 406, 453, 469, 490, 503, 614, 625, 649, 649, 660, 736, 752, 775], "q = (1/2, 1/2, 1/2)": [132, 148, 159, 161, 191, 192, 199, 211, 264, 286, 289, 304, 327, 331, 347, 356, 412, 412, 452, 470, 534, 576, 611, 620, 644, 656, 704, 714, 727, 742], "q = (1/2, 1/2, 0)": [142, 142, 157, 161, 173, 186, 204, 211, 233, 276, 279, 310, 328, 331, 342, 370, 405, 418, 452, 463, 534, 577, 611, 615, 635, 667, 681, 707, 738, 745]}, "dispersion_cm-1": {"(ζ, 0, 0)": {"ζ = 0": [0, 0, 0, 111, 114, 145, 154, 169, 200, 209, 274, 293, 297, 319, 346, 352, 368, 409, 449, 470, 474, 516, 611, 623, 649, 654, 659, 727, 761, 770], "ζ = 1/2*": [52, 56, 87, 112, 120, 133, 159, 171, 203, 211, 255, 275, 296, 326, 344, 352, 365, 408, 451, 472, 477, 512, 613, 624, 649, 651, 660, 731, 756, 774], "ζ = 1": [81, 90, 110, 115, 117, 143, 161, 174, 206, 211, 238, 249, 296, 330, 347, 352, 361, 406, 453, 469, 490, 503, 614, 625, 649, 649, 660, 736, 752, 775]}, "(0, ζ, 0)": {"ζ = 0": [0, 0, 0, 111, 114, 145, 155, 169, 200, 209, 260, 279, 319, 342, 346, 352, 357, 409, 428, 470, 474, 556, 567, 623, 649, 654, 686, 740, 758, 761], "ζ = 1/2*": [140, 142, 157, 163, 180, 180, 204, 219, 222, 275, 282, 309, 327, 331, 344, 366, 411, 415, 450, 465, 534, 576, 613, 614, 635, 666, 682, 707, 738, 745], "ζ = 1": [81, 90, 110, 115, 117, 143, 161, 174, 206, 211, 238, 249, 296, 330, 347, 352, 361, 406, 453, 469, 490, 503, 614, 625, 649, 649, 660, 736, 752, 775]}, "(0, 0, ζ)": {"ζ = 0": [0, 0, 0, 111, 114, 145, 154, 169, 200, 259, 264, 282, 297, 319, 346, 352, 357, 409, 449, 470, 474, 476, 623, 649, 654, 656, 659, 702, 761, 788], "ζ = 1/4*": [43, 49, 106, 110, 130, 136, 156, 172, 194, 247, 276, 296, 298, 314, 327, 354, 367, 405, 451, 462, 471, 477, 619, 644, 650, 658, 680, 702, 749, 797], "ζ = 1/2": [77, 79, 93, 126, 130, 158, 169, 187, 193, 224, 279, 295, 299, 323, 333, 350, 357, 408, 451, 456, 466, 478, 615, 643, 654, 654, 691, 710, 734, 803]}}, "density_of_states": {"bin_width_cm-1": 50, "percent_of_modes": [0, 2, 9, 11, 9, 8, 10, 6, 8, 4, 3, 4, 7, 7, 9, 2, 0]}, "mean_frequency_cm-1": 393, "mean_frequency_by_element_cm-1": {"Ga": 245, "O": 492}, "debye_temperature_of_the_mean_frequency_K": 755, "widest_gap_cm-1": 0, "zero_point_energy_meV_per_atom": 73.2, "vibrational_free_energy_meV_per_atom": {"50 K": 73, "100 K": 72, "200 K": 65, "298 K": 51, "600 K": -27, "1000 K": -185}, "vibrational_entropy_J_per_K_mol_atoms": {"50 K": 0.7, "100 K": 3.5, "200 K": 10.6, "298 K": 17.0, "600 K": 31.6, "1000 K": 43.6}, "isochoric_heat_capacity_J_per_K_mol_atoms": {"50 K": 1.9, "100 K": 6.7, "200 K": 14.0, "298 K": 18.2, "600 K": 22.8, "1000 K": 24.1}, "isochoric_specific_heat_at_298_K_J_per_g_K": 0.486, "mean_on_site_force_constant_N_per_m": {"Ga": 325, "O": 261}, "rms_displacement_along_one_axis_at_298_K_Å": {"Ga": 0.063, "O": 0.072}, "rms_displacement_along_one_axis_at_0_K_Å": {"Ga": 0.036, "O": 0.052}, "rms_displacement_by_axis_at_298_K_Å": {"Ga": {"a": 0.065, "b": 0.06, "c": 0.064}, "O": {"a": 0.074, "b": 0.068, "c": 0.074}}}, "measured": ["The measured heat capacity is 18.42 J/(K·mol of atoms), at 298.15 K, from a thermochemical table (quoted by the CRC Handbook of Chemistry and Physics, 2000).", "The measured standard entropy is 17 J/(K·mol of atoms), at 298.15 K, from a thermochemical table (quoted by the CRC Handbook of Chemistry and Physics, 2000).", "The measured highest Raman-active phonon that isn't an LO mode is 767 cm⁻¹, at room temperature, by Raman scattering, on a single crystal (Kranert et al., Scientific Reports, 2016).", "A measured heat capacity is at constant pressure, and so tends to lie above one at constant volume. It also includes any share of the spins and of the conduction electrons.", "A measured entropy includes any share of the spins and of the conduction electrons, and what expansion adds, which a value at a fixed volume leaves out.", "A measured frequency includes anharmonicity, which a harmonic one leaves out, and a mode that the measurement doesn't see can lie higher.", "Measured: Debye temperature 738 K.", "Measured: heat capacity 91.8 J/(mol K) (298 K).", "Measured: heat capacity 22 cal/(mol K) (β, 298 K).", "Measured: highest zone-centre phonon 766.7 cm⁻¹ (monoclinic beta, single crystal, 300 K, Raman scattering).", "Measured: highest zone-centre phonon 766.2 cm⁻¹ (beta (monoclinic), single crystal, Raman spectroscopy).", "Measured: highest zone-centre phonon 767.3 cm⁻¹ (beta, monoclinic, 293 K, polarized micro-Raman).", "Measured: standard entropy 20.31 cal/(mol K) (β, 298 K).", "Measured: standard entropy 85 J/(mol K), or 17 J/(K·mol of atoms) (298.15 K, evaluated compilation).", "Measured: standard entropy 85 J/(mol K) (298.15 K, evaluated compilation)."], "ground_state": {"method": "r²SCAN", "program": "dft", "energy_above_hull_meV_per_atom": 0, "magnetic_order": "none"}, "notes_on_the_results": {"notes": ["The zone's boundary is listed only where a wave doubles the cell. The softest mode there has 82% of its kinetic energy on Ga and 18% on O, and moves the atoms mostly along b.", "The spectrum has no gap wider than 6 cm⁻¹."]}, "run_times": {"this_property": ["r²SCAN single point, 21 runs (10 atoms, 192 k-points): 9 to 44 s each on 4 vCPUs (AMD EPYC), summing to 9.6 min.", "r²SCAN single point, 132 runs: from 8 s (20 atoms, 96 k-points) to 94 s (60 atoms, 32 k-points) on 16 vCPUs, summing to 67 min.", "r²SCAN DFPT permittivity and Born charges with their ground state (10 atoms, 96 k-points, 10×10×10 k-mesh for the field's response in a reduced basis): 2.6 min on 16 vCPUs (AMD EPYC).", "phonopy, phonon spectrum and thermal properties from given force constants (10 atoms): 5 s on 4 vCPUs (AMD EPYC).", "phonopy, phonon density of states from given force constants (10 atoms): 3 s on 4 vCPUs (AMD EPYC).", "phonopy, phonon dispersion from given force constants (10 atoms): 2 s on 4 vCPUs (AMD EPYC).", "Together these used 19 vCPU-hours."]}}